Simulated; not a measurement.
{"formula": "Ag7Te", "space_group": "Fm-3m", "property": "optical response and colour of a metal", "method": {"name": "r²SCAN", "program": "dft", "known_error": "In our tests on 21 metals, its reflectance near 633 nm missed the measured one by 4 percentage points in the median, but by 19 to 28 in copper, TiN and AuAl₂, and in an earlier test by 38 in VN."}, "notes": ["The spectrum is that of independent particles, without local fields or spin–orbit coupling. The free electrons' damping isn't calculated, but taken as 0.1 eV. The transitions between bands are smeared by 0.1 eV, and their lifetimes, which would smooth peaks and dips, are left out.", "A reflectance is a flat surface's at normal incidence, and the colour is that of its mirror reflection in daylight. They and ε are means over polarisations. The film is free-standing and has that mean ε, and the sunlight is AM1.5G. The sphere is far smaller than the wavelength, and a value for a range is a mean over photon energy.", "r²SCAN puts the filled d bands of Ag too high, so any transitions from them begin too low, in a true metal by some tenths of an eV.", "The lowest plasmon is taken as the first energy at which ε₁ rises through zero with an ε₂ under 2, or under 5 if that zero is sharp."], "values": {"unscreened_plasma_energy_of_free_electrons_eV": 5.16, "lowest_plasmon_eV": null, "interband_onset_eV": null, "reflectance_percent": {"450 nm": 59, "550 nm": 72, "633 nm": 78, "650 nm": 79}, "permittivity_at_633_nm": {"ε1": -17, "ε2": 12}, "interband_ε2": {"0.5 eV": 78, "0.75 eV": 85, "1 eV": 56, "1.25 eV": 44, "1.5 eV": 30, "2 eV": 11, "3 eV": 7.0, "5 eV": 3.6}, "plasmonic_quality_−ε1/ε2_at_633_nm": 1.5, "colour_CIELAB": {"L*": 88, "a*": 1, "b*": 11, "C*": 11}, "sunlight_absorbed_by_an_opaque_piece_percent": 26, "daylight_through_a_10_nm_film_percent": 35, "absorption_of_a_small_sphere_in_water_um2_per_um3": {"400 to 700 nm": 23, "700 to 1350 nm": 2.6}, "mean_interband_ε2_from_800_to_2500_nm": 59}, "structure": {"cell": {"a": 8.435}, "sites": [["Ag", "4a", 0, 0, 0], ["Ag", "24d", 0, 0.25, 0.25], ["Te", "4b", 0.5, 0.5, 0.5]], "relaxed_in": "r²SCAN", "starting_structure": "a calculated one from the Alexandria database"}, "ground_state": {"method": "r²SCAN", "program": "dft", "energy_above_hull_meV_per_atom": 116, "magnetic_order": "none"}, "notes_on_the_results": {"notes": ["The mean ε₁ first rises through zero at 7.38 eV, but with an ε₂ of 2.5 that is too damped to count as a plasmon. With such a loss a zero counts only if its width is under a fifth of its energy, and this one's width is 5.02 eV. The mean ε has no plasmon up to 22 eV.", "Up to 8 eV, the mean ε₂ of the transitions between bands has a local peak of 86 at 0.7 eV. It is already over 1 at 0.3 eV, the lowest energy that is looked at, so no onset is given.", "Between 0.5 and 5 eV, a small sphere of it in water absorbs with its most prominent peak at 4.64 eV, where its cross-section for each volume is 107 μm² per μm³ and ε is −1.9 + 3.9i. The sphere's plasmon needs ε₁ near −3.5 and a small ε₂."]}, "run_times": {"this_property": ["r²SCAN single point with independent-particle optics (8 atoms, 432 k-points, 119 bands, k·p interpolation between the k-points): 42 s on 4 vCPUs (Intel Xeon)."]}}